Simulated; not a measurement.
{"formula": "SrSnI4", "space_group": "C2/m", "property": "Bader charges", "method": {"name": "r²SCAN+rVV10, with Bader's analysis of the density", "program": "our DFT code", "known_error": "In our tests on over 100 crystals, our DFT code's and VASP's mean charges of an element differed by 0.01 e in the median, and by about 0.3 e at most, in perchlorates, where our DFT code's match a calculation with all the electrons."}, "notes": ["Sites are numbered by element in the order of the structure's list, and are given only where an element's atoms differ by 0.05 e or more.", "A Bader charge is not an oxidation state: in a salt it's usually smaller, and in an alloy it also counts how the atoms share the space.", "Our own script averages the atoms' charges, and gives any maximum of the density on a bond between two like atoms of a non-metal or metalloid to those atoms.", "The values leave out spin–orbit coupling.", "The remaining notes are on the crystal's structure and ground state.", "The gap of a halide in r²SCAN+rVV10 is typically 25 to 35% too narrow, by our tests.", "With spin–orbit coupling a gap in r²SCAN+rVV10 is usually too narrow, so it needn't be nearer the real one than the gap without."], "structure": {"cell": {"a": 16.067, "b": 4.606, "c": 8.037, "beta": 119.8}, "sites": [["Sr", "2a", 0, 0, 0], ["Sn", "2d", 0, 0.5, 0.5], ["I", "4i", 0.1304, 0, 0.7898], ["I", "4i", 0.3692, 0, 0.6946]], "relaxed_in": "r²SCAN+rVV10", "starting_structure": "a calculated one, made by putting other elements into a structure from the Materials Project or the Crystallography Open Database and relaxing it with the learned potential PET-OMat"}, "values": {"mean_charges_e": {"Sr": 1.53, "Sn": 0.98, "I": -0.63}, "charges_of_unlike_sites_e": {"I1": -0.58, "I2": -0.67}, "mean_basin_volumes_Å3": {"Sr": 20.3, "Sn": 25.5, "I": 52.5}}, "ground_state": {"method": "r²SCAN+rVV10", "program": "our DFT code", "energy_above_hull_meV_per_atom": 10, "magnetic_order": "none"}, "run_times": {"this_property": ["Our DFT code, r²SCAN+rVV10 single point with Bader charges (6 atoms, 144 k-points): 45 s on 4 vCPUs (Intel Xeon)."]}}